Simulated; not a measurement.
{"series": "Ions by the loss of F from MF2(NH3), in the gas", "what_changes": "the central atom, M", "about": "These values are gathered from the members' own records, and the series may have further members that aren't given here. A pair of members is compared in the methods that have both. The methods disagree on it if two put it in opposite orders, each by more than any stated margin, and it's otherwise too close to tell if one is within that margin. Signs are counted likewise. A percentage is null where the mean size is within the margin. Agreement between methods doesn't show that they're right.", "quantities": [{"quantity": "the threshold at 0 K of dissociative attachment, with the electron on what is lost, in eV"}, {"quantity": "the threshold at 0 K of dissociative ionisation, in eV", "methods_and_checks": ["A threshold is the least energy that an electron has to bring for the parts at rest, with no barrier or resonance calculated, and a negative one means that the step gives out energy. Single points in PySCF, in a triple-zeta basis with diffuse functions (quadruple zeta for CCSD(T)), on ωB97X-D3(BJ) structures, with a shared spin–orbit shift and, unless the value is vertical, zero-point energy. A member may never have been made. Each ion has the lowest form that any start reached. Other isomers weren't searched for, and may lie lower. The check that follows covers only the members that are marked as within it. On 16 measured thresholds of dissociative ionisation (of halomethanes, three hydrides and three carbonyls), ωB97M-V is off by a mean of 0.25 eV (2.1%), which passes the limit of 3% that was set beforehand, as do its trends."], "members": [{"member": "e⁻ + TiF2(NH3) → TiF(NH3)⁺ + F + 2 e⁻", "ωB97M-V": 12.34, "PBE0-D3(BJ)": 12.35, "r²SCAN-D4": 12.6, "B2GP-PLYP-D3(BJ)": 12.42, "CCSD(T)": 12.59}, {"member": "e⁻ + HfF2(NH3) → HfF(NH3)⁺ + F + 2 e⁻", "note": "In ωB97M-V, HfF(NH3)⁺ is a mixture of spins (⟨S²⟩ is 0.32, against 0.00 for a pure singlet), and no energy is corrected for that.", "ωB97M-V": 12.58, "PBE0-D3(BJ)": 12.44, "r²SCAN-D4": 12.64, "B2GP-PLYP-D3(BJ)": 12.65, "CCSD(T)": 12.77}, {"member": "e⁻ + BF2(NH3) → BF(NH3)⁺ (rearranged) + F + 2 e⁻", "note": "BF(NH3)⁺ has 1 new B–N contact at a bonding distance (1.57 Å). So this value isn't comparable with an intact ion's.", "ωB97M-V": 12.64, "PBE0-D3(BJ)": 12.62, "r²SCAN-D4": 12.7, "B2GP-PLYP-D3(BJ)": 12.6, "CCSD(T)": 12.68}, {"member": "e⁻ + SiF2(NH3) → SiF(NH3)⁺ + F + 2 e⁻", "ωB97M-V": 12.33, "PBE0-D3(BJ)": 12.33, "r²SCAN-D4": 12.49, "B2GP-PLYP-D3(BJ)": 12.35, "CCSD(T)": 12.43}], "agreement": {"margin": 0.05, "all methods": {"on_each_member's_sign": {"agree": 4, "disagree": 0}, "on_each_pair's_order": {"agree": 3, "disagree": 1, "too_close_to_tell": 2}}, "PBE0-D3(BJ) against ωB97M-V": {"on_each_member's_sign": {"agree": 4, "disagree": 0}, "on_each_pair's_order": {"agree": 5, "disagree": 0, "too_close_to_tell": 1}, "mean_difference": -0.0375, "mean_absolute_difference_as_percent_of_the_mean_size": 0.3, "mean_absolute_difference_in_changes_between_members_as_percent_of_their_mean_size": 40.2}, "r²SCAN-D4 against ωB97M-V": {"on_each_member's_sign": {"agree": 4, "disagree": 0}, "on_each_pair's_order": {"agree": 4, "disagree": 0, "too_close_to_tell": 2}, "mean_difference": 0.135, "mean_absolute_difference_as_percent_of_the_mean_size": 1.1, "mean_absolute_difference_in_changes_between_members_as_percent_of_their_mean_size": 59.8}, "B2GP-PLYP-D3(BJ) against ωB97M-V": {"on_each_member's_sign": {"agree": 4, "disagree": 0}, "on_each_pair's_order": {"agree": 4, "disagree": 0, "too_close_to_tell": 2}, "mean_difference": 0.0325, "mean_absolute_difference_as_percent_of_the_mean_size": 0.4, "mean_absolute_difference_in_changes_between_members_as_percent_of_their_mean_size": 35.0}, "CCSD(T) against ωB97M-V": {"on_each_member's_sign": {"agree": 4, "disagree": 0}, "on_each_pair's_order": {"agree": 4, "disagree": 1, "too_close_to_tell": 1}, "mean_difference": 0.145, "mean_absolute_difference_as_percent_of_the_mean_size": 1.2, "mean_absolute_difference_in_changes_between_members_as_percent_of_their_mean_size": 61.5}}}, {"quantity": "the threshold at 0 K of dissociative attachment, with the electron on what remains, in eV"}]}